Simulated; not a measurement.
{"formula": "PdSnTe3", "space_group": "C2/m", "property": "relaxed structure and formation energy", "method": {"name": "r²SCAN+rVV10", "program": "dft", "known_error": "On crystals of molecules or chains in our tests, it missed measured formation enthalpies by 0.07 eV per atom and volumes by 3% on average. Its competing phases and elements may have used any of our builds. Put on one zero, their energies agreed within 0.13 meV per atom in nine of ten, but about one magnetic run in fifty ended in another state."}, "notes": ["The values with spin–orbit coupling rest on a further run, with no atom moved. All the others leave it out.", "The hull is built from a list of measured and predicted phases of these elements, in the same method. Most of those were relaxed by a learned potential and then loosely by DFT, which in a few left the potential's cell as it was.", "In our tests the cohesive energies of 22 transition metals missed by 0.4 eV per atom on average, and a compound carries its elements' errors in proportion.", "A label such as Te1 counts that element's sites, in the structure's order.", "The formation energy is relative to fcc Pd (ferromagnetic in r²SCAN+rVV10, unlike the real metal; the moments lower that metal by about 10 meV per Pd atom), grey Sn and trigonal Te.", "Our list of phases has no other structure of this formula, so none was compared.", "Without spin–orbit coupling, a narrow gap in r²SCAN+rVV10 of a compound of Sb, Te, Hg or Tl can be too wide as well as too narrow."], "caution": "Some of these results are doubtful; see the notes after them.", "structure": {"cell": {"a": 16.55, "b": 4.036, "c": 10.123, "beta": 105.5}, "sites": [["Pd", "4i", 0.1273, 0, 0.4713], ["Sn", "4i", 0.4112, 0, 0.193], ["Te", "4i", 0.1332, 0, 0.9965], ["Te", "4i", 0.3052, 0, 0.3662], ["Te", "4i", 0.4148, 0, 0.7004]], "relaxed_in": "r²SCAN+rVV10", "before_relaxation": {"source": "a guess, made by putting other elements into a known structure and scaling its cell", "space_group": "C2/m", "cell": {"a": 16.848, "b": 3.947, "c": 10.402, "beta": 106.39}, "sites": [["Pd", "4i", 0.1175, 0, 0.4649], ["Sn", "4i", 0.4167, 0, 0.2049], ["Te", "4i", 0.1314, 0, 0.9699], ["Te", "4i", 0.3222, 0, 0.3765], ["Te", "4i", 0.4165, 0, 0.7021]]}}, "values": {"formation_energy_eV_per_atom": -0.203, "energy_above_hull_meV_per_atom": 119, "cohesive_energy_eV_per_atom": 3.29, "band_gap_eV": 0.41, "gap_is_direct": false, "least_direct_gap_eV": 0.57, "density_g_per_cm3": 6.2, "volume_Å3_per_atom": 32.58, "magnetic_order": "none", "formation_energy_with_spin_orbit_eV_per_atom": -0.197, "band_gap_with_spin_orbit_eV": 0.32, "least_direct_gap_with_spin_orbit_eV": 0.6, "dimensions_of_bonding": 1, "is_polar": false, "nearest_neighbours_Å": {"Pd–Te": 2.63, "Sn–Te": 2.75}, "neighbours": {"Pd": "5 Te (2 at 2.63, 2 at 2.65 and 1 at 3.39 Å) [PdTe₄ square, angles 80 to 100°]", "Sn": "4 Te (2 at 2.75 and 2 at 2.79 Å) [SnTe₄ tetrahedron, angles 95 to 121°]", "Te1": "2 Sn at 2.75 Å (95° apart)", "Te2": "3 Pd (2 at 2.65 and 1 at 3.39 Å) and 1 Sn at 2.79 Å", "Te3": "2 Pd at 2.63 Å and 1 Sn at 2.79 Å"}, "lowest_mixture_of_other_formulas": [{"formula": "PdTe2", "space_group": "P-3m1", "share_of_atoms": 0.6, "formation_energy_eV_per_atom": -0.349, "structure_is_from": "the Materials Project"}, {"formula": "SnTe", "space_group": "Fm-3m", "share_of_atoms": 0.4, "formation_energy_eV_per_atom": -0.283, "structure_is_from": "the Materials Project"}], "energy_above_that_mixture_meV_per_atom": 119}, "notes_on_the_results": {"notes": ["DFT reaches this structure both by itself and after a learned potential has taken the relaxation's first steps. No distortion of lower symmetry was looked for, except any that an order of spins or orbitals brings, so the crystal may be unstable against one.", "With a gap as narrow as this crystal's, r²SCAN+rVV10 can put the wrong valley lowest, as it does in Ge.", "Through its 5 Te, Pd shares edges with 4 Pd, and corners with 5 Sn. Through its 4 Te, Sn shares corners with 5 Pd and 2 Sn (Sn–Te–Sn 95°).", "The strongest bonds, judged by their lengths, form chains, and the shortest contact between those is Pd–Te at 3.39 Å.", "No moments survive from a start with parallel spins.", "The band gap is indirect, from a point near k = (0.11, 0, 0.4) to a point near k = (0.23, 0.4, −0.28). The least direct gap lies at the zone-boundary point k = (0, 0, 0.5). Here k is in the reciprocal axes of the conventional cell."]}, "run_times": {"relaxation_and_ground_state": ["The learned potential PET-MAD, first guess at the structure, which DFT may not use (10 atoms): 10 s on 4 vCPUs (Intel Xeon).", "r²SCAN+rVV10 single point, 3 runs (10 atoms, 36 k-points): from 8 s to 26 s (spin-polarised) on 4 vCPUs (AMD EPYC), summing to 60 s.", "r²SCAN+rVV10 single point, 2 runs (10 atoms, 192 k-points): 12 to 13 s each on 16 vCPUs (AMD EPYC).", "r²SCAN+rVV10 relaxation, 4 runs (10 atoms): from 9 s (36 k-points, 4 steps) to 19 s (60 k-points, 10 steps) on 16 vCPUs (AMD EPYC), summing to 53 s.", "r²SCAN+rVV10 single point with band energies, 3 runs (10 atoms, 81 k-points): from 9 s (bands at 40 k-points) to 17 s (bands at 132 k-points) on 16 vCPUs (AMD EPYC), summing to 37 s.", "r²SCAN+rVV10+SOC single point with band energies (10 atoms, 36 k-points, bands at 12 k-points): 9 s on 16 vCPUs (AMD EPYC).", "Together these used 38 vCPU-minutes."]}}